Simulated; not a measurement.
{"formula": "AmGeF7", "space_group": "P2_1", "property": "refractive index and optical absorption", "method": {"name": "r²SCAN by independent particles, moved to HSE06's gap, without excitons, local fields, phonons or spin–orbit coupling", "program": "dft", "known_error": "In our test on PbTe, whose gap spin–orbit coupling nearly closes, this method falsely made it a solar cell of 28% efficiency."}, "notes": ["Spin–orbit coupling, which is left out, splits a partly filled f shell, and may change the gap and this spectrum markedly.", "The onsets share the error of HSE06's gap. We have no test on such magnets, and in our tests on four magnetic dioxides of actinides HSE06 missed the measured gap by 0.3 eV on average.", "The remaining notes are on the crystal's structure and ground state.", "Nearly all the compounds of Am from which the hull is built are copies of like elements' compounds, so a missing competing phase is likelier than usual.", "A partly filled 5f shell has several states in r²SCAN, and a calculation can end in one that is up to 0.1 eV per atom above the lowest, with another gap and another ranking of the magnetic orders. In our tests against measurement, r²SCAN bound trivalent americium too weakly, by about 0.8 eV for each Am atom, and tetravalent by 0.4. So it can make americium divalent where it really isn't.", "The ground state's moments on americium are the spins alone, without the orbital moments that spin–orbit coupling brings. In trivalent americium, the usual kind, the orbital moment cancels the spin, so americium may really have no moment.", "r²SCAN puts the filled 5f levels of americium too high and the empty ones too low, so the real gap may be much wider than r²SCAN's, as it was by 1.5 to 2 eV in our tests of three dioxides.", "The ground state's two gaps alone don't show whether spin–orbit coupling has inverted the bands.", "With spin–orbit coupling a gap in r²SCAN is usually too narrow, unless the bands are inverted, so it needn't be nearer the real one than the gap without.", "r²SCAN can choose the wrong magnetic order, or give one to a crystal that really has none."], "caution": "Some of these results are doubtful; see the notes after them.", "values": {"refractive_index_at_long_wavelengths": 1.48, "electronic_permittivity": 2.19, "refractive_index_at_589_nm": 1.49, "refractive_index_at_589_nm_by_polarisation": {"at 24° from a": 1.48, "along b": 1.49, "at 36° from c": 1.51}, "birefringence_at_long_wavelengths": 0.021, "birefringence_at_589_nm": 0.025, "abbe_number": 54, "onset_of_direct_absorption_at_1_per_μm_eV": 3.66, "onset_above_band_gap_eV": 0.0, "onset_of_direct_absorption_at_10_per_μm_eV": 7.58, "direct_absorption_at_589_nm_per_μm": 0, "efficiency_of_an_ideal_solar_cell_0.5_μm_thick_by_direct_absorption_percent": 0.6}, "structure": {"cell": {"a": 6.095, "b": 5.398, "c": 8.05, "beta": 102.1}, "sites": [["Am", "2a", 0.1599, 0, 0.1895], ["Ge", "2a", 0.3092, 0.0159, 0.7217], ["F", "2a", 0.0875, 0.6312, 0.0439], ["F", "2a", 0.0956, 0.7839, 0.7147], ["F", "2a", 0.098, 0.256, 0.695], ["F", "2a", 0.2723, 0.0002, 0.4947], ["F", "2a", 0.3495, 0.0349, 0.949], ["F", "2a", 0.4842, 0.754, 0.274], ["F", "2a", 0.4719, 0.2869, 0.2583]], "relaxed_in": "r²SCAN", "starting_structure": "a guess, made by putting other elements into another crystal's structure, with its cell estimated from like compounds, by learned potentials and a fit to DFT's volumes"}, "ground_state": {"method": "r²SCAN", "program": "dft", "energy_above_hull_meV_per_atom": 0, "magnetic_order": "ferromagnetic", "kind_of_order_is_decided_in_this_method": false}, "notes_on_the_results": {"notes": ["Spin–orbit coupling takes much of r²SCAN's gap, so this spectrum, which lacks it, may be far from the real one.", "Every transition is moved up by 2.90 eV, which makes the least direct gap 3.66 eV, as in HSE06. That is also its band gap.", "The transition across r²SCAN's least direct gap, at Γ, is forbidden or nearly so: its Kane energy 2|p|²/m is under 0.01 eV. No transition at that point up to 3.0 eV higher has a mean Kane energy of 1 eV.", "The polarisations' onsets lie close together: their spread, from where one reaches 1 per μm to where all do, is 0.06 eV.", "Up to 11 eV, the mean ε₂, smoothed by 0.1 eV, has peaks of 0.37 at 3.8 eV, 0.44 at 7.7 eV and 0.73 at 8.7 eV.", "The shift exceeds the gap that it corrects, so the strength of the absorption near the edge is uncertain. Where that absorption is strong, the index is uncertain too, even at long wavelengths. In a magnet one shift for all transitions is crude, and those within an ion's own shell, which colour many such crystals, are missing. With Am, spin–orbit coupling could lower the edge by anything from almost nothing to about 1.2 eV, and no value from this spectrum is corrected for that. If p, d or f levels of Am form a band edge, spin–orbit coupling mixes them, which can brighten a weak or forbidden transition, though not one that parity forbids. r²SCAN misplaces the f levels of Am, so the transitions from or to them are unreliable.", "The remaining notes are on the crystal's structure and ground state.", "The magnetic order is undecided, since the lowest states are too close to rank with confidence."]}, "run_times": {"this_property": ["HSE06 single point with band energies, 2 runs (18 atoms, 36 k-points, bands at 6 k-points, spin-polarised): 4.6 to 11 min each on 16 vCPUs.", "PBEsol+U single point, 2 runs (18 atoms, 12 k-points, spin-polarised): 27 to 47 s each on 4 vCPUs (Intel Xeon).", "PBEsol+U search for the lowest filling of the orbitals (18 atoms, 12 k-points, spin-polarised, light settings): 2.1 min on 4 vCPUs (Intel Xeon).", "r²SCAN single point with independent-particle optics, 2 runs (18 atoms, 144 k-points, spin-polarised): 3.0 min (1 k-point for the optics, 48 empty bands) and 20 min (80 empty bands, k·p interpolation between the k-points) on 16 vCPUs (Intel Xeon).", "Together these used 10 vCPU-hours."]}}